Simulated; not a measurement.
{"formula": "CrNi6Ga", "space_group": "P4/mmm", "property": "magnetocrystalline anisotropy and orbital moments", "method": {"name": "r²SCAN with spin–orbit coupling, in the projected form, by second variation, summed by tetrahedra", "program": "dft", "known_error": "On 20 ferromagnetic metals in our tests, given their measured structures and orders, it had the measured easy direction for 16 and the anisotropy constant within a factor of two for 10, but another order can reverse its sign. r²SCAN has no unique form for spins that can tilt. On 60 random magnets with small cells, in the DFT code but with smearing, older PAW data and coarser k-meshes, the spin–orbit part in its multicollinear form, which we trust less, differed from the projected form's by a median of 21%, and had the other sign for 6. In the projected form, second variation came within 10% of self-consistent runs for 56 of the 58 of those that had both."}, "notes": ["The anisotropy is for 0 K, and includes the dipolar energy. We haven't tested the orbital moments against measurements.", "An element's sites are numbered as they come in the structure.", "The remaining notes are on the crystal's structure and ground state.", "r²SCAN puts the magnetic metals Cr, Fe and Co too low in energy beside many of their compounds, so one that has been made can seem unstable, most of all where that element is among its competing phases.", "r²SCAN can give a metal moments that are too large, or that the real one lacks, and can choose the wrong order."], "structure": {"cell": {"a": 3.534, "c": 7.028}, "sites": [["Cr", "1a", 0, 0, 0], ["Ni", "1c", 0.5, 0.5, 0], ["Ni", "1d", 0.5, 0.5, 0.5], ["Ni", "4i", 0, 0.5, 0.2476], ["Ga", "1b", 0, 0, 0.5]], "relaxed_in": "r²SCAN", "starting_structure": "a calculated one, made by putting other elements into a structure from the Materials Project or the Crystallography Open Database and relaxing it with the learned potential PET-OMat"}, "values": {"anisotropy_constant_MJ_per_m3": -0.23, "anisotropy_energy_meV_per_magnetic_atom": -0.12, "easy_plane_at_right_angles_to": "c", "direction_is_clear_of_the_k_point_error": true, "spin_magnetisation_T": 0.18, "orbital_moments_μB": {"spins along c": {"Cr": -0.002, "Ni1": 0.018, "Ni2": 0.015, "Ni3": 0.021}, "spins along a": {"Cr": 0.002, "Ni1": 0.018, "Ni2": 0.021, "Ni3": 0.021}}}, "ground_state": {"method": "r²SCAN", "program": "dft", "energy_above_hull_meV_per_atom": 9, "magnetic_order": "ferromagnetic"}, "notes_on_the_results": {"notes": ["Spin–orbit coupling is added to the collinear state by second variation. In r²SCAN the spin moments within atomic spheres are Cr 2.32, Ni1 −0.13, Ni2 −0.24, Ni3 −0.21 μB.", "The spins lie in the plane at right angles to c. Along c they cost 0.124 meV per magnetic atom more, so K = −0.226 MJ/m³, to within about 0.037 from the k-points and how they are summed.", "In meV per magnetic atom, the energy along a less that along c is made of −0.060 from spin–orbit coupling in second variation with smearing, −0.034 from removing the smearing and −0.030 from the dipolar fields between the atoms (without a sample's shape). Half the change in each element's spin–orbit energy is Cr +0.049, Ni −0.111, Ga +0.005. That splits what two elements cause together equally between them, and would add up to the first part if second order were exact. The shares leave out what removing the smearing adds, so they are at best a rough guide to which element causes the anisotropy.", "Orbital moments are means over a site's atoms, projected on orthogonalised (Löwdin) atomic orbitals, in second variation, and positive where parallel to the atom's spin.", "The anisotropy field 2|K|/M would be 3.11 T, but no field, magnetic hardness or energy product is given as a value where μ₀M is under 0.2 T.", "The dipolar part is summed over the spin density of the run without spin–orbit coupling. It leaves out each atom's field on itself, taking an atom to be all the points that lie nearest to it.", "In its projected form, r²SCAN sees the spin density only along the direction that is being tested, so a tilt of the spins away from that direction has no exchange field.", "The finest k-mesh has 3,456 points. The directions' energies are summed on it by tetrahedra, which have no smearing but converge more slowly with the k-mesh. The density, the spin and orbital moments and the elements' shares have a Gaussian smearing of 0.1 eV. The PAW data and the cutoff, of 528 eV, are the defaults of the DFT code."]}, "run_times": {"this_property": ["r²SCAN single point (8 atoms, 432 k-points, spin-polarised): 23 s on 4 vCPUs (Intel Xeon).", "NumPy and SciPy, dipolar sum over the spin density: 5 s on 4 vCPUs (Intel Xeon).", "r²SCAN single point with force-theorem magnetic anisotropy, continued from the converged state (8 atoms, 432 k-points, 3,456-point k-mesh for the non-self-consistent bands, spin-polarised): 3.2 min on 4 vCPUs (Intel Xeon).", "Together these used 15 vCPU-minutes."]}}